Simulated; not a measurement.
{"formula": "Ni2VS4", "space_group": "Imma", "property": "magnetic ground state among collinear orders", "method": {"name": "r²SCAN", "program": "dft", "known_error": "On metals of V to Ni other than oxides and halides in our tests, it told rightly whether a magnet has a net moment or is an antiferromagnet in 82 of 96, made strong magnets' net moments 14% too large on average, and gave moments to 13 of 22 that have no magnetic order. Its competing phases and elements may have used any of our builds. Put on one zero, their energies agreed within 0.13 meV per atom in nine of ten, but about one magnetic run in fifty ended in another state."}, "notes": ["The moments are spins alone, and a site's is that within a sphere whose radius is about 0.4 of its atom's shortest bond.", "A label such as Ni1 counts that element's sites, in the structure's order.", "The polarisation is averaged over about 0.1 eV.", "Moments that are too large can reverse the polarisation's sign, as they do in iron.", "In our tests r²SCAN made most magnetic metals' net moments too large, a few by over half. A weak moment can be several times too large, and even a large one may not be real.", "Without a U, r²SCAN can turn an insulating sulfide or selenide with moments into a metal, as r²SCAN did GaV₄S₈ in our tests, though most such metals had no gap in HSE06 either."], "caution": "Some of these results are doubtful; see the notes after them.", "values": {"magnetic_order": "ferrimagnetic", "kind_of_order_is_decided_in_this_method": true, "net_moment_μB_per_formula_unit": 1.15, "magnetisation_T": 0.12, "site_moments_μB": {"Ni1": 0.8, "Ni2": -0.88, "V": 1.38, "S1": -0.09, "S2": -0.06}, "spin_polarisation_at_fermi_level_percent": 61, "list_of_orders": [{"order": "the ground state's order (spins opposed in none of the V–V pairs at 3.31 Å, all of the Ni1–Ni2 pairs at 3.94 Å and all of the Ni2–V pairs at 4.02 Å)", "energy_meV_per_magnetic_atom": 0}, {"order": "spins opposed in all of the V–V pairs at 3.31 Å, all of the Ni1–Ni2 pairs at 3.94 Å and half of the Ni2–V pairs at 4.02 Å (0.6 μB on Ni)", "energy_meV_per_magnetic_atom": 53}, {"order": "spins opposed in none of the V–V pairs at 3.31 Å and 2/3 of the Ni2–V pairs at 4.02 Å (0.3 μB on only half of the Ni)", "energy_meV_per_magnetic_atom": 64}]}, "structure": {"cell": {"a": 6.628, "b": 6.942, "c": 9.7}, "sites": [["Ni", "4a", 0, 0, 0], ["Ni", "4e", 0, 0.25, 0.6278], ["V", "4c", 0.25, 0.25, 0.25], ["S", "8h", 0, 0.0068, 0.2417], ["S", "8i", 0.2371, 0.25, 0.0043]], "relaxed_in": "r²SCAN", "starting_structure": "a calculated one from the Alexandria database"}, "ground_state": {"method": "r²SCAN", "program": "dft", "energy_above_hull_meV_per_atom": 19}, "notes_on_the_results": {"notes": ["By their coarse meshes of k-points, the list's energies can be several meV off.", "Spins are parallel out to 3.47 Å, and opposed in all of the Ni1–Ni2 pairs at 3.94 Å and in all at 4.01 Å.", "This is the lowest state found from 18 collinear starts. The list's distances and energies, per Ni or V atom, are from rougher runs with fewer k-points, on the structure relaxed from parallel spins. Some spins of a parallel start turned over by themselves, so there is no relaxed parallel state to compare with. The list leaves out further states, from +64 up."]}}